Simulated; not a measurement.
{"formula": "IrAs3", "space_group": "Im-3", "property": "point defect", "of": {"defect": "As vacancy"}, "method": {"name": "r²SCAN supercell at one k-point, searched from several starting structures in PBEsol, corrected for its size, and set against HSE06's band edges", "program": "VASP 6.6.1, with our DFT code for the band edges and the permittivity, and pydefect 0.10.1 for the correction", "known_error": "This sort of defect wasn't checked systematically, but donors' levels deeper than 0.1 eV were 0.4 eV from measured ones on average, and anion vacancies' 0.6 eV; formation energies were 0.5 eV off for Schottky and Frenkel pairs, nearly all in halides, and a like calculation of neutral oxygen vacancies was 0.8 eV off."}, "notes": ["Charges from +3 to −3 were calculated, in a supercell of 64 atoms whose images lie 12.0 Å apart. There, at one mean-value k-point, away from Γ, VASP relaxed 23 defect structures with PBEsol, and then, with r²SCAN, the best at each charge that the defect held. A relaxation stops, often at its first step in the second functional, once it is predicted to gain under 4 meV more in the first or 8 meV in the second, and that gain is counted. One that runs out of steps may have up to 50 meV left. The size correction (after Kumagai and Oba) uses a static permittivity of 18.9, from our DFT code's perturbation theory with r²SCAN. That functional gives this crystal a direct gap of only 0.39 eV, so the permittivity is a rough one, from a coarse k-mesh that avoids the points of high symmetry.", "Each charge's spin was chosen at a k-point that splits degenerate levels, and in PBEsol unless another came close there, so a higher one may be the true one."], "caution": "Some of these results are doubtful; see the notes after them.", "structure": {"cell": {"a": 8.514}, "sites": [["Ir", "8c", 0.25, 0.25, 0.25], ["As", "24g", 0, 0.1451, 0.3479]], "relaxed_in": "r²SCAN", "starting_structure": "a measured one from the Crystallography Open Database"}, "values": {"host_band_gap_eV": 0.75, "stable_charges": [0, -1, -2], "further_charges_may_be_stable": true, "transition_levels": [{"charges": "0/-1", "above_valence_band_eV": null, "below_conduction_band_eV": null}, {"charges": "-1/-2", "above_valence_band_eV": 0.18, "below_conduction_band_eV": 0.57}], "formation_energy_with_fermi_level_at_valence_band_top_eV": {"0": null, "-1": 3.49, "-2": 3.67}, "formation_energy_with_fermi_level_in_mid_gap_eV": 2.91, "growth_for_these_energies": {"favours_the_defect": "most", "chemical_potentials_from_elements_at_0_K_eV": {"As": -0.32}, "in_equilibrium_with": ["solid IrAs₂ from the Materials Project"]}, "opposite_growth": {"chemical_potentials_from_elements_at_0_K_eV": {"As": 0.0}, "in_equilibrium_with": ["elemental As"], "adds_to_formation_energy_eV": 0.32}, "unpaired_electrons": {"-1": 2, "-2": 1}, "capture_of_a_carrier": {"charge_before": -1, "captures": "electron", "zero_phonon_line_eV": 0.57, "relaxation_energy_eV": 0.08, "mean_phonon_energy_meV": null, "huang_rhys_factor": null, "classical_barrier_to_nonradiative_capture_eV": null, "emission_peak_if_radiative_eV": 0.49, "emission_width_at_300_K_eV": 0.15}}, "ground_state": {"method": "r²SCAN", "program": "our DFT code", "energy_above_hull_meV_per_atom": 0, "magnetic_order": "none"}, "notes_on_the_results": {"notes": ["Aligned by the mean electrostatic potential, HSE06's valence-band top lies 0.13 eV below r²SCAN's, and its conduction-band bottom 0.25 eV above r²SCAN's, whose gap is 0.37 eV with the supercell's settings. These values leave out spin–orbit coupling, which widens the ground state's gap by 0.03 eV. Unless it is said below, a deep level stays put while those edges move, so its depth changes by that edge's shift.", "The level (0/−1) isn't given: a further hole may well be held like the one before it, but this method can't show how deeply. It isn't known whether the defect can turn positive.", "At a charge of −1, with two unpaired electrons and 47% of the atoms' spin on one As and one Ir, its 2 nearest Ir (at first 2.45 Å away) move about 0.05 Å outwards, and its 2 nearest As (at first 2.47 to 2.59 Å away) move by up to 0.3 Å outwards and 0.3 Å inwards. At a charge of −2, with one unpaired electron and 40% of the atoms' spin on one Ir, its 2 nearest Ir (at first 2.45 Å away) move about 0.05 Å outwards, and its 2 nearest As (at first 2.47 to 2.59 Å away) move by 0.1 to 0.3 Å inwards.", "At a charge of −1 the defect can capture an electron from the conduction-band bottom, which frees 0.57 eV. The atoms then move, by 3.5 amu^½ Å in mass-weighted distance, and give 0.08 eV to phonons, so the emission peaks at 0.49 eV. They relax too little within the cell for the phonons' energy to be told from noise, but by a classical estimate the band is 0.15 eV wide at half its height at 300 K. As it came, that energy is 16 meV, for a Huang–Rhys factor of 5.3, which is only for information. The two states' parabolas cross 0.72 eV up, which is the classical barrier to capture without light. Any error in HSE06's gap passes into these energies. With so little relaxation the barrier can't be told from noise either. In our tests in GaN, this method's emission peaks were 0.15 to 0.9 eV too low.", "These further numbers aren't settled. A state at a charge of −3 isn't counted, since a carrier is too loosely held for this method to be trusted on its energy. If it is counted, then by r²SCAN's own states, at +3, +2, +1, 0, −1, −2 and −3, (0/−1) lies 0.07 eV inside the valence band, and (−2/−3) lies 0.05 eV below the conduction-band bottom. A carrier in a wide orbital is counted from its band edge there, and moves with it from r²SCAN to HSE06. The energy of so spread an electron depends on the cell. At its one k-point, the perfect crystal's lowest empty level lies 0.16 eV above the conduction-band bottom.", "These numbers aren't settled, and are only for information. With the Fermi level at the valence-band top, the formation energy came out at 3.48 eV or less at a charge of 0. A bound isn't a run's energy, but that of the next charge with a weakly bound carrier added.", "With the Fermi level at the valence-band top, the formation energy is 6.42 eV at a charge of +3, 5.16 eV at +2 and 4.03 eV at +1. By these runs those charges are never stable, and in a larger cell the defect may not keep them.", "The remaining notes are on the crystal's structure and ground state.", "In r²SCAN, a gap as narrow as this crystal's is often half the real one, or less."]}, "run_times": {"this_property": ["Our DFT code, r²SCAN single point (16 atoms, 3×3×3 k-mesh): 6 s on 4 vCPUs (AMD EPYC).", "Our DFT code, HSE06 single point (16 atoms, 4×4×4 k-mesh): 39 s on 16 vCPUs (AMD EPYC).", "Our DFT code, r²SCAN single point with band energies (16 atoms, 4×4×4 k-mesh, bands at 4 k-points): 13 s on 4 vCPUs (AMD EPYC).", "Our DFT code, r²SCAN DFPT permittivity and Born charges with their ground state (16 atoms, 3×3×3 k-mesh): 4.1 min on 16 vCPUs (AMD EPYC).", "Our DFT code, r²SCAN DFPT Γ-point phonons with their ground state (16 atoms, 3×3×3 k-mesh): 8.6 min on 16 vCPUs (AMD EPYC).", "pydefect, finite-size charge corrections, 31 runs: 2 to 3 s each on 4 vCPUs (Intel Xeon), summing to 67 s.", "Its runs, timed or not, include those on the perfect crystal, and any on an element, but not those behind its hull of competing phases."]}}